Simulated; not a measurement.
{"formula": "MnPdSi", "space_group": "Pnma", "property": "orbital make-up of the electronic states", "method": {"name": "r²SCAN, with Löwdin's projections of the states", "program": "our DFT code", "known_error": "In our tests on 61 crystals, our DFT code and VASP agreed within 0.05 eV on a centre and 1 point on a share nine times in ten, but another choice of orbitals often changes a share by 10 to 60% of itself, and typically moves a centre by 0.1 eV, or by 0.3 for an early metal's d and 0.7 for a metal's p."}, "notes": ["Our DFT code projects the states on free atoms' orbitals, made orthogonal by Löwdin's method, and our own script averages over energy, so counts and shares are approximate.", "A shell's centre is the mean energy of the middle 80% of its filled states, over all its element's atoms, and its marks are the means around their 10% and 90% points. Its count includes its share of the bonds, so a formally empty shell has one too.", "Energies are from the Fermi level, and states are counted down to −12 eV, or −17 for Si 3p. A shell may have gaps between its marks, so its centre is a mean and needn't be a level. Weight in a distant band can pull a mark far out, and the centre too.", "Densities of states are of both spins, and are converged to about 5%, except beside narrow peaks and in dips. Those at the Fermi level are averaged over about 0.1 eV, so beside a steep edge they take in its tail.", "The rest of the states lies in shells that aren't named, such as most elements' outer s, or in no orbital, as between the atoms. Most metals' empty p shells aren't projected on, so their neighbours' counts and shares take in part of that weight.", "The remaining notes are on the crystal's structure and ground state.", "r²SCAN can give a metal moments that are too large, or that the real one lacks, and can choose the wrong order.", "r²SCAN's large moments on Mn made several metals' volumes over 5% too large in our tests."], "values": {"filled_shells": {"Mn 3d": {"electrons_per_atom": 5.7, "centre_eV": -2.97, "lower_mark_eV": -4.9, "upper_mark_eV": -1.2}, "Pd 4d": {"electrons_per_atom": 9.3, "centre_eV": -4.51, "lower_mark_eV": -6.4, "upper_mark_eV": -2.4}, "Si 3p": {"electrons_per_atom": 3.2, "centre_eV": -4.15, "lower_mark_eV": -6.7, "upper_mark_eV": -0.9}}, "states_at_the_fermi_level_per_eV_per_atom": 0.32, "mean_states_per_eV_per_atom_in_ranges_from_the_fermi_level": {"−1.5 to 0 eV": 0.42, "−0.3 to 0 eV": 0.32, "0 to 0.3 eV": 0.33, "0 to 1.5 eV": 0.55}, "shares_at_the_fermi_level_percent": {"Mn 3d": 45, "Si 3p": 27, "Pd 4d": 15, "the rest": 13}, "states_at_the_fermi_level_per_eV_per_atom_of_its_element": {"Mn 3d": 0.42, "Pd 4d": 0.14, "Si 3p": 0.26}}, "structure": {"cell": {"a": 6.228, "b": 3.709, "c": 7.344}, "sites": [["Mn", "4c", 0.0311, 0.25, 0.169], ["Pd", "4c", 0.1493, 0.25, 0.5651], ["Si", "4c", 0.2542, 0.25, 0.8727]], "relaxed_in": "r²SCAN", "starting_structure": "a calculated one from the Alexandria database"}, "ground_state": {"method": "r²SCAN", "program": "our DFT code", "energy_above_hull_meV_per_atom": 10, "magnetic_order": "ferromagnetic"}, "notes_on_the_results": {"notes": ["Within 1.5 eV of the Fermi level the density of states, per eV and atom and averaged over about 0.1 eV, is highest (0.84) at +1.40 eV. Within 1.5 eV of the Fermi level it is lowest (0.22) at +0.35 eV."]}, "run_times": {"this_property": ["Our DFT code, r²SCAN single point with density of states (12 atoms, 300 k-points, 1,782-point k-mesh for the density of states, spin-polarised): 43 s on 16 vCPUs (AMD EPYC)."]}}